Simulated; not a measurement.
{"formula": "La3Pt4Ga2", "space_group": "C2/m", "property": "relaxed structure and formation energy", "method": {"name": "r²SCAN", "program": "our DFT code", "known_error": "On alloys and other crystals with few anions or none in our tests, it missed measured formation enthalpies by 0.05 eV per atom and volumes by 1.5% on average. Its competing phases and elements may have used any of our builds. Put on one zero, their energies agreed within 0.13 meV per atom in nine of ten, but about one magnetic run in fifty ended in another state."}, "notes": ["A learned potential took the relaxation's first steps, and DFT finished it. No distortion of lower symmetry was looked for, except any that an order of spins or orbitals brings, so the crystal may be unstable against one.", "The values with spin–orbit coupling rest on a further run, with no atom moved. All the others leave it out. In our tests on six compounds, our DFT code and VASP differed by 0.01 eV per atom on average in the coupling's effect on the formation energy.", "The hull is built from a list of measured and predicted phases of these elements, in the same method. Most of those were relaxed by a learned potential and then loosely by DFT, which in a few left the potential's cell as it was.", "In our tests the cohesive energies of 22 transition metals missed by 0.4 eV per atom on average, and a compound carries its elements' errors in proportion.", "The states at the Fermi level are averaged over about 0.1 eV.", "A label such as La1 counts that element's sites, in the structure's order.", "The formation energy is relative to double hcp La, fcc Pt and α-Ga."], "caution": "Some of these results are doubtful; see the notes after them.", "structure": {"cell": {"a": 11.215, "b": 4.348, "c": 8.933, "beta": 113.69}, "sites": [["La", "2a", 0, 0, 0], ["La", "4i", 0.3644, 0, 0.3052], ["Pt", "4i", 0.0926, 0, 0.416], ["Pt", "4i", 0.2894, 0, 0.9253], ["Ga", "4i", 0.3352, 0, 0.6653]], "relaxed_in": "r²SCAN", "before_relaxation": {"source": "a calculated one from the Alexandria database", "space_group": "C2/m", "cell": {"a": 11.207, "b": 4.389, "c": 8.962, "beta": 113.85}, "sites": [["La", "2a", 0, 0, 0], ["La", "4i", 0.3641, 0, 0.3051], ["Pt", "4i", 0.0907, 0, 0.4153], ["Pt", "4i", 0.2895, 0, 0.9262], ["Ga", "4i", 0.3353, 0, 0.6657]]}}, "values": {"formation_energy_eV_per_atom": -1.15, "energy_above_hull_meV_per_atom": 18, "cohesive_energy_eV_per_atom": 5.62, "band_gap_eV": 0.0, "states_at_fermi_level_per_eV_per_atom": 0.79, "unenhanced_sommerfeld_coefficient_mJ_per_K2_per_mol_of_atoms": 1.85, "density_g_per_cm3": 11.13, "volume_Å3_per_atom": 22.16, "magnetic_order": "none", "formation_energy_with_spin_orbit_eV_per_atom": -1.123, "band_gap_with_spin_orbit_eV": 0.0, "states_at_fermi_level_with_spin_orbit_per_eV_per_atom": 0.74, "dimensions_of_bonding": 3, "is_polar": false, "nearest_neighbours_Å": {"Pt–Ga": 2.53, "La–Pt": 3.01}, "neighbours": {"La1": "8 Pt (4 at 3.08, 2 at 3.43 and 2 at 3.57 Å), 4 Ga at 3.56 Å and 2 La at 3.90 Å", "La2": "8 Pt at 3.01 to 3.56 Å, 4 Ga (2 at 3.21, 1 at 3.27 and 1 at 3.36 Å) and 2 La at 3.59 and 3.90 Å", "Pt1": "3 Ga (2 at 2.53 and 1 at 2.74 Å), 1 Pt at 3.01 Å and 6 La at 3.19 to 3.56 Å", "Pt2": "1 Ga at 2.57 Å, 2 Pt at 2.87 Å and 6 La (5 at 3.01 to 3.15 and 1 at 3.57 Å)", "Ga": "4 Pt (2 at 2.53, 1 at 2.57 and 1 at 2.74 Å), 6 La at 3.21 to 3.56 Å and 2 Ga at 3.54 Å"}, "lowest_mixture_of_other_formulas": [{"formula": "La2Pt3Ga2", "space_group": "Cmcm", "share_of_atoms": 0.778, "formation_energy_eV_per_atom": -1.138, "structure_is_from": "Alexandria"}, {"formula": "LaPt", "space_group": "Cmcm", "share_of_atoms": 0.222, "formation_energy_eV_per_atom": -1.273, "structure_is_from": "the Materials Project"}], "energy_above_that_mixture_meV_per_atom": 18}, "notes_on_the_results": {"notes": ["Learned potentials relaxed some other structures of this formula and put them higher, and DFT didn't calculate them, so one may still be lower.", "The relaxed crystal is itself among the listed phases, one from Alexandria.", "No lower state came from starting with parallel or opposed spins."]}, "run_times": {"relaxation_and_ground_state": ["The learned potential PET-MAD, first guess at the structure, which DFT may not use (9 atoms): 9 s on 4 vCPUs (AMD EPYC).", "Our DFT code, r²SCAN single point, 4 runs (9 atoms): from 9 s (192 k-points, light settings) to 18 s (48 k-points, spin-polarised) on 4 vCPUs (AMD EPYC), summing to 57 s.", "Our DFT code, r²SCAN single point, 9 runs: from 9 s (9 atoms, 192 k-points, spin-polarised, light settings) to 32 s (18 atoms, 96 k-points, spin-polarised, light settings) on 16 vCPUs (AMD EPYC), summing to 2.5 min.", "Our DFT code, r²SCAN relaxation (9 atoms, 240 k-points, 7 steps): 20 s on 16 vCPUs (AMD EPYC).", "Our DFT code, r²SCAN single point with band energies (9 atoms, 240 k-points, bands at 314 k-points): 20 s on 16 vCPUs (AMD EPYC).", "Our DFT code, r²SCAN single point with density of states (9 atoms, 108 k-points, 864-point k-mesh for the density of states): 12 s on 16 vCPUs (AMD EPYC).", "Our DFT code, r²SCAN+SOC single point with density of states (9 atoms, 108 k-points, 864-point k-mesh for the density of states): 38 s on 16 vCPUs (AMD EPYC).", "Together these used 68 vCPU-minutes."]}}